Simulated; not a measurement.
{"fragment": "Ru(dmbd)(CO)3", "formula": "RuC9H10O3", "covered_by": "dmbd*, 2 in the cell, or 1.3 a nm²", "abbreviations": {"dmbd": "2,3-dimethylbutadiene, C6H10"}, "face": "Ru(0001)", "about": "Part of a network of reactions for the thermal atomic layer deposition of Ru on itself. The slab was cut from the crystal at rev-vdW-DF2's lattice (a = 2.711, c = 4.276 Å), and is 6.4 Å thick, with its lowest 50% of atoms held. In rev-vdW-DF2's tests of this slab with Cl, CO and an adatom, a finer k-mesh than the energies' moved an energy of adsorption by up to 0.01 eV (0.5%), a wider cell (where the site was the same) by 0.01 eV (0.6%), and more held layers by 0.07 eV (3.3%), where the percentages are of those energies' mean size.", "method": "Plane-wave PAW DFT in our DFT code. rev-vdW-DF2 made the structures and vibrations, from starts that learned potentials proposed, and r²SCAN+rVV10, optB88-vdW and RPBE are single points on those structures. optB88-vdW is close kin to rev-vdW-DF2, so their agreement shows little. RPBE has no dispersion, so it binds large fragments too weakly, to the slab and to each other. A star marks what is adsorbed. Energies are electronic, with no zero-point energy unless they say so. PET-MAD ran with D3 dispersion. The slab is Ru100, with its lowest 50 atoms held, in a cell of 1.59 nm² by 25 Å, with a dipole correction. Its k-mesh is 2×2 shifted for structures and 3×3 shifted for energies, which are extrapolated from a Gaussian smearing of 0.2 eV. Each energy had a search for lower electronic states. rev-vdW-DF2's also tested for a magnet, and the other methods have spin only where it found one. In a bond or a structure the slab's atoms are marked (s) and the layer's (l), and z is from the slab's highest atom under the layer alone. Atoms count as bonded within 1.22 times the sum of their covalent radii plus 0.1 Å, and hollows of different stacking aren't told apart. Wavenumbers are with the slab held still, so by the reduced mass the stretch of a bond to one of its atoms is too low, by up to about half where that atom is much the lighter. The layer is held still too, so the stretch of a heavy atom's bond to one of its light atoms can be several times too low. The layer's copies are spectators, and whatever the equation names is added to them. Every structure has that same count, which stay whole on the slab but are arranged anew, and its energy is taken against the layer alone, as its own search arranged it, which needn't be the lowest way. What is added can squeeze the spectators into the rest of a small cell, which can cost more than on a wide face at this coverage. Only a metal atom that is added, bare or in a complex, may bond to spectators, and not if one of its ligands is their like. Any other bond to one counts as another species, and so as another step. Whether such a layer would form, or last at a process's temperature, isn't tested here.", "the_layer_alone_in_rev-vdW-DF2": {"copies_by_their_bonds": {"C to 1 Ru (×2); C to 2 Ru; C to 3 Ru; H to 1 Ru (×2)": 1, "C to 1 Ru (×3); C to 3 Ru": 1}}, "known_errors": ["Against 9 binding energies of H, O and small molecules on Ru, Rh and Ir, derived from measurements, the mean absolute error was 0.33 eV (29% of the mean size) in rev-vdW-DF2, 0.49 (43%) in r²SCAN+rVV10, 0.33 (29%) in optB88-vdW and 0.29 (25%) in RPBE. In rev-vdW-DF2, all of them were too strong. RPBE's error is mostly that of NH₃ and two alkanes, which it binds too weakly or not at all. In rev-vdW-DF2, 7 differences between them of over 0.2 eV (0.61 on average) were 25% off, and 100% had the right sign. So rev-vdW-DF2 missed our pass mark (0.2 eV and 25%, with differences under 50% off and 85% right in sign). Trends between faces are barely tested. No measured case had a halogen, a precursor or a large ligand, or was on Mo or a compound.", "In all 26 whole reactions that were checked against tabulated enthalpies (of metal halides, carbonyls and RuO₄), all four methods put the way from the gaseous precursor to the film too far uphill, by a mean 1.6 to 1.9 eV a molecule (47% to 57% of the mean size). Their spread doesn't show this error, and how it's shared among the steps is unknown.", "That check is of clean faces. Among spectators only two values were checked, water's binding among O on Ru and CO's barrier to burning among O on Rh (with 0.44 of a layer, against the measured 0.5), and the mean absolute error was 0.18 eV (20% of the mean size) in rev-vdW-DF2, 0.33 (37%) in r²SCAN+rVV10, 0.18 (21%) in optB88-vdW and 0.27 (30%) in RPBE. These are too few for a pass.", "A lower arrangement may exist. A fragment that is no step's reactant has seldom had such a start.", "Of 161 random states and tops on covered faces, a search twice as long from another seed found one lower by over 0.1 eV for 29 (18%), by 1.12 eV at most, and only a higher one for 25. It found one for 1 of the 2 that had none.", "In 14 random cases with no spin in the narrower cells, VASP's r²SCAN+rVV10 gave the saddles' heights over their two ends within 0.008 eV of this program's on average (1.0% of their mean size), and 0.04 eV at worst."], "search": "The learned potential PET-MAD relaxed 56 starts, and then 32 changes to the lowest. The starts brought the free molecule down onto the layer or into a hole in it, or took its poses from the clean face, so a lower form may lie behind a barrier. Some were set aside, as it broke up (2 starts). Another learned potential relaxed the lowest again. DFT relaxed 4 of the proposed structures.", "reaction": "Ru(dmbd)(CO)3(g) → Ru(dmbd)(CO)3*", "its_energy_eV": {"covered": {"rev-vdW-DF2": -3.73, "r²SCAN+rVV10": -4.31, "optB88-vdW": -3.68, "RPBE": -0.55, "range": "3.76 eV, 123% of their mean size (0.63 eV without RPBE)", "signs": "agree"}, "clean": {"rev-vdW-DF2": -3.77, "r²SCAN+rVV10": -4.39, "optB88-vdW": -3.63, "RPBE": -0.92}}, "rise_from_the_clean_face_eV": {"rev-vdW-DF2": 0.04, "r²SCAN+rVV10": 0.07, "optB88-vdW": -0.05, "RPBE": 0.37, "range": "0.42 eV, 317% of their mean size (0.12 eV without RPBE)", "signs": "differ"}, "entrance": "PET-MAD pressed the molecule through the layer onto the slab and lifted it off in several ways, and DFT relaxed only the highest point of the lowest one or two, with the height of its centre held and springs that keep its bonds from stretching far, which can raise it. A point whose layer then moved by over 0.8 Å is passed over, so the easiest way in may be lower. It lay 2.7 Å from the slab, and at -0.56 eV against the free molecule in rev-vdW-DF2. So no clear barrier over the gas was seen, but the potential may hide one further in. The layer moved by up to 0.7 Å in that relaxation, so a point further in may lie higher.", "in_rev-vdW-DF2": {"bonded": "Ru to 3 Ru; C to 1 Ru (×2); C to 3 Ru; C to 2 Ru; O to 1 Ru", "bonded_on_the_clean_face": "Ru to 3 Ru; C to 1 Ru (×2); C to 3 Ru; C to 2 Ru; O to 1 Ru", "bonds_to_the_slab_Å": {"Ru1–Ru(s)": [2.63, 2.7, 2.71], "C11–Ru(s)": [2.23], "C18–Ru(s)": [2.04, 2.06, 2.12], "C20–Ru(s)": [2.03, 2.42], "O21–Ru(s)": [2.27], "C22–Ru(s)": [2.06]}, "own_bonds_Å": {"Ru1–C2": 2.21, "Ru1–C5": 2.2, "C2–C5": 1.42, "C5–C6": 1.51, "Ru1–C10": 2.29, "C5–C10": 1.45, "C10–C11": 1.48, "C10–C14": 1.51, "Ru1–O19": 2.33, "C18–O19": 1.25, "Ru1–C20": 1.95, "C20–O21": 1.24, "Ru1–C22": 2.06, "C22–O23": 1.19}, "bader_charge_e": -1.34, "bader_charges_e": {"Ru1": 0.66, "C2": -0.14, "C5": -0.06, "C6": 0.03, "C10": -0.09, "C11": -0.17, "C14": 0.03, "C18": 0.39, "O19": -1.09, "C20": 0.52, "O21": -1.11, "C22": 0.73, "O23": -1.13}, "work_function_eV": {"the_layer_alone": 4.05, "with_it": 4.11}, "wavenumbers_cm-1": "72 78 80 90 113 125 168 170 192 196 204 207 237 247 260 269 290 310 319 352 362 377 380 407 412 421 432 450 463 475 500 545 575 583 711 734 869 877 932 966 982 1009 1017 1028 1166 1190 1306 1347 1360 1367 1386 1399 1423 1424 1434 1446 1464 1470 1739 2891 2920 2927 2937 2977 2989 3025 3044 3066 3125", "to_the_nearest_spectators_Å": ["H12–H(l) 2.09", "O23–H(l) 2.34"], "structure_Å": "Ru1 0.00 0.00 2.10; C2 -0.15 -0.03 4.31; H3 -0.79 0.70 4.81; H4 0.91 0.02 4.59; C5 -0.74 -1.20 3.79; C6 -2.22 -1.46 3.97; H7 -2.73 -1.78 3.06; H8 -2.72 -0.55 4.34; H9 -2.35 -2.25 4.73; C10 0.10 -2.10 3.01; C11 -0.49 -3.17 2.18; H12 0.01 -4.13 2.38; H13 -1.58 -3.28 2.31; C14 1.52 -2.39 3.42; H15 1.53 -3.34 4.01; H16 2.00 -1.61 4.02; H17 2.14 -2.56 2.53; C18 2.57 0.08 1.25; O19 2.29 0.22 2.46; C20 -1.86 0.35 1.65; O21 -2.82 1.02 2.07; C22 0.11 2.06 2.06; O23 0.20 2.92 2.88; Ru(s) 1.23 -0.69 -0.12; Ru(s) -0.08 1.75 0.03; Ru(s) -1.48 -0.68 -0.05; Ru(s) -0.13 -3.01 -0.01; Ru(s) 3.96 -0.66 -0.05; Ru(s) 2.60 1.74 -0.07; Ru(s) -2.88 1.70 -0.09; H(l) 0.06 -6.09 3.08; H(l) 0.90 5.15 2.81"}, "doubts": ["Some of these results are doubtful; see the notes after them."], "notes_on_the_results": {"doubts": ["Ru(dmbd)(CO)3* has a ligand that touches its Ru only by another atom than the usual C, which is 2.71 Å away.", "Ru(dmbd)(CO)3* on the clean face has a ligand that touches its Ru only by another atom than the usual C, which is 2.70 Å away.", "In rev-vdW-DF2 1 of 4 starts of Ru(dmbd)(CO)3* on the clean face didn't stay as they were. The lowest of those became Ru(dmbd)(CO)2* + CO*, 0.15 eV above the given state, which may be short-lived."]}, "run_times": ["a search for a fragment's layers with the learned potential PET-MAD (212 atoms): 4,407 s on 16 vCPUs (AMD EPYC).", "anneals by molecular dynamics, and relaxations with a learned potential, and not DFT (132 atoms): 113 s on one shared H100.", "relaxations with a learned potential, and not DFT, 2 runs (132 to 155 atoms): 1 to 2 s each on one shared H100.", "rev-vdW-DF2 relaxation of a slab in our DFT code, 8 runs (132 to 155 atoms): 158 to 850 s each on 16 vCPUs (AMD EPYC).", "a run of our DFT code that needed more memory, 3 runs (132 to 155 atoms): 283 to 815 s each on 16 vCPUs (AMD EPYC).", "rev-vdW-DF2 single point on a slab in our DFT code, with a search for lower electronic states, 3 runs (132 to 155 atoms): 463 to 1,541 s each on 32 vCPUs (AMD EPYC, Intel Xeon).", "a search for a fragment's poses with the learned potential PET-MAD (123 atoms): 978 s on 16 vCPUs (AMD EPYC).", "a search for a fragment's poses among spectators with the learned potential PET-MAD (155 atoms): 2,826 s on 16 vCPUs (Intel Xeon).", "r²SCAN+rVV10 single point on a slab in our DFT code, with a search for lower electronic states, 4 runs (132 to 155 atoms): 349 to 682 s each on 16 vCPUs (AMD EPYC).", "optB88-vdW single point on a slab in our DFT code, with a search for lower electronic states, 4 runs (132 to 155 atoms): 102 to 191 s each on 16 vCPUs (AMD EPYC).", "RPBE single point on a slab in our DFT code, with a search for lower electronic states, 4 runs (132 to 155 atoms): 103 to 140 s each on 16 vCPUs (AMD EPYC).", "rev-vdW-DF2 single point on a slab in our DFT code, with a search for lower electronic states, 4 runs (132 to 155 atoms): 83 to 1,078 s each on 16 vCPUs (AMD EPYC).", "rev-vdW-DF2 force constants of an adsorbate by finite differences in our DFT code, 4 runs (155 atoms): 1,036 to 4,106 s each on 16 vCPUs (AMD EPYC, Intel Xeon).", "rev-vdW-DF2 relaxation with a molecule's height held in our DFT code, with the learned potential PET-MAD choosing the steps, 2 runs (155 atoms): 459 to 2,708 s each on 16 vCPUs (AMD EPYC, Intel Xeon)."]}